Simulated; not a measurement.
{"formula": "GdYCu2O2Te2", "space_group": "P4mm", "property": "magnetic ordering temperature, exchange couplings and magnons", "method": {"name": "r²SCAN fit to collinear orders' energies, with a classical Monte Carlo", "program": "The DFT code and UppASD 6.0.2", "known_error": "Our tests had too few crystals with such spins to give its error."}, "notes": ["The couplings are from the energies of collinear orders, with the relaxed crystal held. 14 runs were made, in cells of up to 32 atoms. The k-meshes have 16 to 36 points.", "The Curie–Weiss temperature is much rougher than an ordering temperature, and can have the wrong sign where couplings compete.", "A coupling's neighbours are the number of such pairs that an atom of its first site has, on average.", "With the same couplings, quantum spins S would have mean-field and Curie–Weiss temperatures (S + 1)/S times as large as these classical ones.", "The model leaves out the spins' dipolar energy, which matters where they order at a few kelvin.", "The values leave out spin–orbit coupling.", "The remaining notes are on the crystal's structure and ground state.", "The gap in r²SCAN is typically 20 to 30% too narrow, by our tests.", "With spin–orbit coupling a gap in r²SCAN is usually too narrow, so it needn't be nearer the real one than the gap without.", "r²SCAN can choose the wrong magnetic order, or give one to a crystal that really has none."], "caution": "Some of these results are doubtful; see the notes after them.", "values": {"neel_temperature_K": 3.1, "mean_field_temperature_K": 7.6, "curie_weiss_temperature_K": -7.9, "model_keeps_the_order": true, "magnon_bandwidth_meV": 0.56, "fastest_magnon_speed_km_per_s": 0.24, "mean_spins_with_what_they_induce_μB": {"Gd": 7.0}, "chief_couplings": [{"pair": "Gd–Gd", "distance_Å": 4.0, "neighbours": 4, "spins": "opposed", "J_meV": -0.5}, {"pair": "Gd–Gd", "distance_Å": 5.66, "neighbours": 4, "spins": "parallel", "J_meV": -0.01}]}, "structure": {"cell": {"a": 4.002, "c": 9.385}, "sites": [["Gd", "1a", 0, 0, 0], ["Y", "1b", 0.5, 0.5, 0.2319], ["Cu", "2c", 0.5, 0, 0.6176], ["O", "2c", 0.5, 0, 0.1196], ["Te", "1a", 0, 0, 0.4328], ["Te", "1b", 0.5, 0.5, 0.802]], "relaxed_in": "r²SCAN", "starting_structure": "a calculated one from the Open Quantum Materials Database"}, "ground_state": {"method": "r²SCAN", "program": "dft", "energy_above_hull_meV_per_atom": 39, "magnetic_order": "antiferromagnetic"}, "notes_on_the_results": {"notes": ["They are fitted to E = −Σ J e·e over pairs of unit vectors, so a positive J favours parallel spins. There are 4 couplings, out to 9.4 Å, which take in those of longer bonds. Of the couplings, 2 are too small to tell from none, and taken as none. The fit misses the energies by 0.02 meV per spin, where those energies span 2.0 meV per spin.", "All of one atom's couplings add up to: Gd +1.96 meV. In such a sum each counts as positive where it favours this order. In the model, parallel spins lie 2.0 meV per spin above this order, with the structure held.", "In the model this order is stable against every small turn, so no spiral, canting or other order lies lower.", "In one direction its order has next to no stiffness, since its layers or chains are hardly coupled or since couplings cancel, and a lone layer or chain of such spins never quite orders. So the Monte Carlo's figure is only an estimate: the temperature at which the order spreads across the finite sample that was simulated, or across one of its layers. Whether and where the real crystal orders would depend on its anisotropy and on quantum fluctuations, which are left out.", "The magnons are from linear spin-wave theory without anisotropy. The long waves' speed in the slowest direction couldn't be settled."]}, "run_times": {"this_property": ["r²SCAN single point, 14 runs (spin-polarised): from 27 s (16 atoms, 32 k-points) to 1.9 min (32 atoms, 16 k-points) on 4 vCPUs (Intel Xeon), summing to 13 min.", "UppASD, classical Heisenberg Monte Carlo temperature scan with the model's ground state and spin waves (2 spins and 8 couplings per cell, supercells of some thousands of spins): 22 s on 16 vCPUs (Intel Xeon).", "Together these used 60 vCPU-minutes."]}}